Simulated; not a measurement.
{"material": "HfGe₂ on InGaAs₂(001)", "family": "semiconductors under one contact", "design": {"semiconductor": "InGaAs2", "face": "(001)", "contact": "HfGe2"}, "name": "HfGe₂ on InGaAs₂(001)", "semiconductor": "InGaAs2", "semiconductor_face": "(001)", "contact": "HfGe2", "contact_structure": "C49", "contact_space_group": "Cmcm", "spin": "none, so any magnetic order is left out", "terminating_element": null, "segregated_element": null, "method": "Periodic cells of alternating semiconductor and contact, each with two interfaces and its own orientation of the contact, which takes the strain. The learned potential PET-MAD chose each cell's endings and arrangement. Our DFT code then relaxed all but the semiconductor's middle in r²SCAN (PAW, 480 eV). A barrier joins r²SCAN's Fermi level to the bulk's HSE06 band edges through the electrostatic potential in that middle, with spin–orbit coupling in the valence edge. It and the interface energy are means of the cell's two interfaces. The interface energy is against the bulk semiconductor and the strained contact, whose strain energy is the learned potential's, at the chemical potentials given, which are in the middle of any range that is left free, and against the pure element for any added atoms. That with no reservoir has each cell at the potentials that favour it least, of those that the two crystals allow with the difference between the two mixed elements held as given. A relaxation has settled once its forces are under 0.12 eV/Å and the next step promises under 0.03 eV, or once they are under 0.35 eV/Å and two steps have gained under 0.03 eV.", "check_against_measurements": {"summary": "The calculated electron barriers were compared with 84 published values, for cleanly laid metals and a few silicides on 16 semiconductors, and their difference between two semiconductors under one contact was 0.42 eV off (root mean square), or 0.38 eV without two partly finished cases. Diamond, SiC, GaN and ZnO were then set aside, as their barriers had been 0.6 to 1.2 eV off in separate checks of changing the contact, and on the other eleven it was 0.30 eV off, against 0.58 eV for predicting none, with barriers that were 0.16 eV too low on average, and nearly 0.4 eV on ZnS, ZnTe and CdTe. The difference between two contacts on one III–V crystal was worse than predicting none, and so was that between two nitrides or other such compounds on Si or Ge. On Ge, counting a later comparison, six of the seven contacts that were calculated under 0.35 eV measure 0.49 to 0.60. The ordered alloys, InAs, GaSb, AlSb, AlP, BP, BAs, BeTe, CdSe, the polar faces of CdS, compound contacts on any of these but Si and Ge, hole barriers, interface energies and the effect of changing the face are unchecked.", "properties": {"electron barrier": {"bar": "missed, with an error in a change of 0.42 eV, against a bar of 0.40 and 1.50 for predicting no change, once two partly finished cases are counted", "least_change_taken_as_resolved": "0.45 eV"}}, "failed": {"a barrier's change between two contacts on one III–V crystal": "an error in a change of 0.22 eV, against a bar of 0.40 and 0.17 for predicting no change", "a barrier's change between two nitrides or other such compounds on Si or Ge": "an error in a change of 0.36 eV, against a bar of 0.40 and 0.26 for predicting no change"}}, "notes": ["arsenic's chemical potential is against its layers as r²SCAN relaxed them, which lie much further apart than in grey arsenic", "every interface is clean and at 0 K; the search lets the outer 3 to 4 Å of each crystal mix, which for a reactive metal can take up most or all of the contact, as that may be only 11 Å thick", "the search is short and can miss the lowest arrangement, and the barriers have no image lowering or band bending", "the k-mesh is shifted to leave out the zone's centre, so states at a band's very edge aren't sampled; a negative barrier means that the Fermi level lies in the band, and its size is rough", "VASP supplied the band edges' small steps from the k-mesh to the true extrema, and the spin–orbit shift", "the two mixed elements' chemical potentials differ as the energies of formation of InAs and GaAs do, or as nearly as the contact allows", "InGaAs₂ is an ordered crystal, which stands for the alloy with equal parts"], "caution": "Some of these results are doubtful; see the notes after them.", "electron_barrier_eV": 0.02, "hole_barrier_eV": 0.5, "hse06_band_gap_eV": 0.52, "interface_energy_J_per_m2": -0.23, "interface_energy_with_no_reservoir_J_per_m2": 0.44, "values_are": "means over the cells", "cells_without_a_result": 0, "barrier_standard_error_eV": 0.14, "barrier_standard_error_is": "from the 0.14 eV by which such a contact's cells usually scatter", "chemical_potentials_against_the_elements_eV": {"In": -0.36, "Ga": -0.49, "As": -0.36, "Hf": -0.72, "Ge": -0.36}, "cells": [{"contact_face": "(010)", "contact_strains_percent": [-0.9, -1.9], "area_angstrom2": 69.0, "formula": "As38Ga16Ge30Hf20In16", "electron_barrier_eV": 0.02, "hole_barrier_eV": 0.5, "interface_energy_J_per_m2": -0.23, "k_mesh": [4, 4, 1], "largest_force_eV_per_angstrom": 0.037, "relaxation_settled": true, "thickest_mixed_layer_angstrom": 0.0, "contact_atoms": 50, "contact_atoms_over_3.6_angstrom_from_the_semiconductors": 28, "structure_from_the_learned_potential": {"lattice_angstrom": [[8.308, 0.0, 0.0], [0.0, 8.308, 0.0], [-0.85, -2.513, 38.638]], "species": ["Ge", "Ge", "Ge", "Ge", "Ge", "Ge", "Ge", "Ge", "Ge", "Ge", "Hf", "Hf", "Hf", "Hf", "Hf", "As", "As", "As", "As", "As", "In", "In", "In", "In", "As", "As", "As", "As", "Ga", "Ga", "Ga", "Ga", "As", "As", "As", "As", "In", "In", "In", "In", "As", "As", "As", "As", "Ga", "Ga", "Ga", "Ga", "As", "As", "As", "As", "In", "In", "In", "In", "As", "As", "As", "As", "Ga", "Ga", "Ga", "Ga", "As", "As", "As", "As", "In", "In", "In", "In", "As", "As", "As", "As", "Ga", "Ga", "Ga", "Ga", "As", "As", "As", "As", "As", "Hf", "Hf", "Hf", "Hf", "Hf", "Ge", "Ge", "Ge", "Ge", "Ge", "Ge", "Ge", "Ge", "Ge", "Ge", "Hf", "Hf", "Hf", "Hf", "Hf", "Ge", "Ge", "Ge", "Ge", "Ge", "Ge", "Ge", "Ge", "Ge", "Ge", "Hf", "Hf", "Hf", "Hf", "Hf"], "cartesian_positions_angstrom": [[6.249, 8.316, -15.548], [2.095, 4.163, -15.529], [5.424, 5.818, -15.529], [7.075, 2.508, -15.527], [7.912, 4.99, -15.523], [4.588, 3.332, -15.522], [0.442, 7.497, -15.518], [3.749, 0.828, -15.517], [2.932, 6.661, -15.512], [1.258, 1.662, -15.51], [7.09, 6.667, -13.387], [5.405, 1.653, -13.383], [3.76, 5.002, -13.372], [0.431, 3.318, -13.371], [2.095, 8.313, -13.282], [2.908, 2.534, -12.441], [1.277, 5.786, -12.44], [7.83, 0.828, -12.421], [4.666, 7.489, -12.418], [6.246, 4.163, -12.259], [6.386, 2.092, -10.333], [6.081, 6.226, -10.327], [1.974, 6.863, -10.132], [2.184, 1.46, -10.139], [4.289, 1.994, -8.672], [8.176, 6.324, -8.671], [4.062, 6.164, -8.662], [0.097, 2.154, -8.665], [-0.046, 0.066, -7.277], [8.314, 4.228, -7.304], [4.206, -0.056, -7.278], [4.15, 4.089, -7.304], [6.234, 8.308, -5.886], [6.233, 4.154, -5.936], [2.08, -0.0, -5.95], [2.078, 4.154, -5.934], [6.231, 6.231, -4.323], [6.231, 2.077, -4.323], [2.077, 6.231, -4.323], [2.077, 2.077, -4.323], [0.0, 6.231, -2.726], [8.308, 2.077, -2.726], [4.154, 6.231, -2.726], [4.154, 2.077, -2.726], [0.0, 0.0, -1.363], [8.308, 4.154, -1.363], [4.154, 0.0, -1.363], [4.154, 4.154, -1.363], [6.231, 8.308, 0.0], [6.231, 4.154, 0.0], [2.077, 0.0, 0.0], [2.077, 4.154, 0.0], [6.231, 6.231, 1.597], [6.231, 2.077, 1.597], [2.077, 6.231, 1.597], [2.077, 2.077, 1.597], [0.0, 6.231, 3.195], [8.308, 2.077, 3.195], [4.154, 6.231, 3.195], [4.154, 2.077, 3.195], [0.0, 0.0, 4.557], [8.308, 4.154, 4.557], [4.154, 0.0, 4.557], [4.154, 4.154, 4.557], [6.232, 8.305, 5.959], [6.231, 4.148, 5.862], [2.078, -0.004, 5.932], [2.078, 4.147, 5.97], [6.09, 6.16, 7.494], [6.371, 2.138, 7.499], [1.903, 6.25, 7.556], [2.249, 2.046, 7.564], [4.014, 6.497, 9.116], [0.137, 1.797, 9.123], [8.106, 5.946, 9.166], [4.358, 2.345, 9.174], [7.561, 8.063, 10.351], [4.912, 0.219, 10.355], [4.075, 4.505, 10.525], [0.074, 3.789, 10.533], [2.078, 4.137, 12.186], [5.401, 5.683, 12.43], [7.068, 2.582, 12.435], [3.722, 0.771, 12.453], [0.432, 7.498, 12.456], [6.231, 8.288, 13.289], [2.914, 6.614, 13.369], [1.243, 1.655, 13.37], [7.88, 4.99, 13.398], [4.587, 3.277, 13.401], [3.731, 4.957, 15.517], [0.43, 3.316, 15.518], [7.892, 0.823, 15.513], [4.573, 7.446, 15.513], [5.417, 1.633, 15.52], [7.051, 6.64, 15.519], [2.08, 8.291, 15.518], [1.251, 5.8, 15.523], [2.906, 2.471, 15.523], [6.233, 4.135, 15.555], [3.743, 0.804, 17.687], [7.067, 2.468, 17.7], [5.397, 5.798, 17.701], [2.079, 4.133, 17.703], [0.414, 7.462, 17.688], [4.571, 3.297, 18.439], [7.894, 4.967, 18.437], [6.233, 8.287, 18.445], [2.906, 6.628, 18.44], [1.251, 1.638, 18.442], [2.905, 2.478, 20.199], [6.231, 4.143, 20.193], [4.564, 7.464, 20.199], [1.242, 5.804, 20.195], [7.893, 0.82, 20.199], [3.732, 4.971, 20.941], [7.062, 6.636, 20.942], [5.398, 1.649, 20.937], [2.072, 8.293, 20.95], [0.415, 3.314, 20.949]]}, "structure_relaxed_in_r2scan": {"lattice_angstrom": [[8.308, 0.0, 0.0], [0.0, 8.308, 0.0], [-0.847, -2.515, 38.677]], "species": ["Ge", "Ge", "Ge", "Ge", "Ge", "Ge", "Ge", "Ge", "Ge", "Ge", "Hf", "Hf", "Hf", "Hf", "Hf", "As", "As", "As", "As", "As", "In", "In", "In", "In", "As", "As", "As", "As", "Ga", "Ga", "Ga", "Ga", "As", "As", "As", "As", "In", "In", "In", "In", "As", "As", "As", "As", "Ga", "Ga", "Ga", "Ga", "As", "As", "As", "As", "In", "In", "In", "In", "As", "As", "As", "As", "Ga", "Ga", "Ga", "Ga", "As", "As", "As", "As", "In", "In", "In", "In", "As", "As", "As", "As", "Ga", "Ga", "Ga", "Ga", "As", "As", "As", "As", "As", "Hf", "Hf", "Hf", "Hf", "Hf", "Ge", "Ge", "Ge", "Ge", "Ge", "Ge", "Ge", "Ge", "Ge", "Ge", "Hf", "Hf", "Hf", "Hf", "Hf", "Ge", "Ge", "Ge", "Ge", "Ge", "Ge", "Ge", "Ge", "Ge", "Ge", "Hf", "Hf", "Hf", "Hf", "Hf"], "cartesian_positions_angstrom": [[6.248, 8.313, -15.544], [2.093, 4.159, -15.535], [5.428, 5.812, -15.535], [7.067, 2.505, -15.532], [7.914, 4.987, -15.53], [4.581, 3.33, -15.529], [0.443, 7.488, -15.52], [3.745, 0.828, -15.517], [2.93, 6.654, -15.523], [1.259, 1.664, -15.523], [7.091, 6.677, -13.4], [5.407, 1.643, -13.396], [3.758, 4.992, -13.39], [0.43, 3.325, -13.389], [2.094, 8.312, -13.316], [2.888, 2.519, -12.456], [1.3, 5.797, -12.458], [7.825, 0.85, -12.433], [4.675, 7.466, -12.429], [6.248, 4.16, -12.264], [6.375, 2.087, -10.34], [6.085, 6.215, -10.332], [1.971, 6.862, -10.152], [2.19, 1.451, -10.155], [4.283, 1.995, -8.655], [8.181, 6.316, -8.658], [4.065, 6.161, -8.665], [0.089, 2.148, -8.672], [-0.053, 0.065, -7.281], [8.316, 4.215, -7.309], [4.209, -0.061, -7.279], [4.147, 4.092, -7.304], [6.233, 8.309, -5.878], [6.232, 4.155, -5.933], [2.078, 0.0, -5.95], [2.076, 4.154, -5.928], [6.231, 6.231, -4.323], [6.231, 2.077, -4.323], [2.077, 6.231, -4.323], [2.077, 2.077, -4.323], [0.0, 6.231, -2.726], [8.308, 2.077, -2.726], [4.154, 6.231, -2.726], [4.154, 2.077, -2.726], [0.0, 0.0, -1.363], [8.308, 4.154, -1.363], [4.154, 0.0, -1.363], [4.154, 4.154, -1.363], [6.231, 8.308, 0.0], [6.231, 4.154, 0.0], [2.077, 0.0, 0.0], [2.077, 4.154, 0.0], [6.231, 6.231, 1.597], [6.231, 2.077, 1.597], [2.077, 6.231, 1.597], [2.077, 2.077, 1.597], [0.0, 6.231, 3.195], [8.308, 2.077, 3.195], [4.154, 6.231, 3.195], [4.154, 2.077, 3.195], [0.0, 0.0, 4.557], [8.308, 4.154, 4.557], [4.154, 0.0, 4.557], [4.154, 4.154, 4.557], [6.231, 8.306, 5.958], [6.231, 4.15, 5.854], [2.077, -0.002, 5.923], [2.077, 4.15, 5.963], [6.089, 6.155, 7.491], [6.374, 2.146, 7.493], [1.91, 6.254, 7.554], [2.243, 2.048, 7.559], [4.024, 6.486, 9.098], [0.129, 1.812, 9.102], [8.115, 5.951, 9.14], [4.349, 2.342, 9.145], [7.553, 8.07, 10.36], [4.916, 0.22, 10.362], [4.095, 4.493, 10.523], [0.055, 3.803, 10.529], [2.078, 4.139, 12.166], [5.365, 5.687, 12.444], [7.096, 2.585, 12.448], [3.747, 0.755, 12.457], [0.406, 7.52, 12.456], [6.229, 8.291, 13.336], [2.892, 6.626, 13.384], [1.26, 1.647, 13.383], [7.856, 4.992, 13.417], [4.606, 3.281, 13.418], [3.724, 4.953, 15.529], [0.431, 3.319, 15.527], [7.894, 0.822, 15.524], [4.567, 7.452, 15.525], [5.411, 1.633, 15.529], [7.05, 6.641, 15.528], [2.076, 8.291, 15.53], [1.247, 5.806, 15.529], [2.907, 2.469, 15.528], [6.231, 4.136, 15.553], [3.739, 0.813, 17.696], [7.064, 2.469, 17.694], [5.397, 5.806, 17.699], [2.078, 4.137, 17.704], [0.411, 7.464, 17.696], [4.569, 3.306, 18.459], [7.892, 4.969, 18.456], [6.232, 8.293, 18.467], [2.905, 6.633, 18.46], [1.247, 1.644, 18.463], [2.91, 2.473, 20.222], [6.232, 4.137, 20.216], [4.568, 7.46, 20.222], [1.244, 5.799, 20.216], [7.896, 0.812, 20.224], [3.733, 4.968, 20.978], [7.067, 6.628, 20.98], [5.402, 1.644, 20.968], [2.076, 8.289, 20.978], [0.419, 3.306, 20.974]]}}], "notes_on_the_results": {"notes": ["in cell 1 the two interfaces together are rich in the semiconductor's anions, as the search could choose among a face's endings and add atoms; a real contact with fewer to draw on could have another barrier", "at electron barriers under 0.17 eV the Fermi level is inside r²SCAN's own conduction band, whose electrons may hold the barrier up", "a negative interface energy may mean that the two crystals gain by reacting, or may come from where a free chemical potential was put in its range. The barrier is that of the arrangements found, and another search could give a different one", "the search could add or remove atoms at the chemical potentials given, as if from a reservoir, and the interface energy includes what that gained; had the two crystals been their only source, with pure elements left over or the alloy's proportions shifted, the same cells would give 0.44 J/m², or less if those elements reacted in turn", "along (001) this ordered alloy is a stack of pure planes, and the search tried only three of each face's four endings, so which parent compound's layer meets the contact, and a surplus of up to a plane, may come from that limit or from only a slight preference", "the calculated gap is 0.2 to 0.4 eV narrower than the measured one"]}, "run_times": ["structure search with the learned potential PET-MAD (120 atoms): 483 s on 16 vCPUs (Intel Xeon).", "r²SCAN relaxation in our DFT code (120 atoms): 406 s on 16 vCPUs (Intel Xeon).", "r²SCAN single point in our DFT code (120 atoms): 3,029 s on 16 vCPUs (Intel Xeon)."]}